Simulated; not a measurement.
{"formula": "Ta2V", "space_group": "Cmcm", "property": "plasma frequency and Fermi velocity", "method": {"name": "r²SCAN", "program": "The DFT code and BoltzTraP2 26.3.1", "known_error": "In our tests on 28 metals, its plasma frequencies missed the measured ones by 13% in the median and were mostly too high, most of all in the magnets Fe and FeSn, at 1.7 and 2.6 times the measured."}, "notes": ["BoltzTraP2 interpolated the bands from 478 irreducible k-points. The sums over the Fermi surface are at 300 K, without spin–orbit coupling. The plasma frequency is Drude's, unscreened. All electrons are taken to have one mean free path λ, which isn't calculated. Correlations that make electrons heavier are left out."], "values": {"plasma_frequency_eV": 2.6, "rms_fermi_velocity_1e5_m_per_s": 2.93, "resistivity_times_mean_free_path_1e-16_ohm_m2": 23.2, "lowest_plasma_frequency_eV": 1.91, "highest_plasma_frequency_eV": 2.98, "resistivity_times_mean_free_path_along_best_axis_1e-16_ohm_m2": 19.4, "resistivity_times_mean_free_path_along_worst_axis_1e-16_ohm_m2": 38.5}, "structure": {"cell": {"a": 5.16, "b": 9.186, "c": 8.464}, "sites": [["Ta", "4a", 0, 0, 0], ["Ta", "4c", 0, 0.1793, 0.25], ["Ta", "8f", 0, 0.3336, 0.5628], ["V", "8g", 0.2424, 0.4202, 0.25]], "relaxed_in": "r²SCAN", "starting_structure": "a calculated one from the Open Quantum Materials Database"}, "ground_state": {"method": "r²SCAN", "program": "dft", "energy_above_hull_meV_per_atom": 55, "magnetic_order": "none"}, "notes_on_the_results": {"notes": ["The plasma frequency is 2.98 eV along b, 2.77 along a and 1.91 along c, with a root mean square of 2.60. On their own k-mesh, these sums have 0.50 states per eV and atom at the Fermi level.", "The resistivity times λ is 19.4 × 10⁻¹⁶ Ω m² along a, 19.4 along b and 38.5 along c, with a harmonic mean of 23.2."]}, "run_times": {"this_property": ["r²SCAN single point with band energies, 5 runs (12 atoms, 256 k-points): from 11 s (bands at 78 k-points) to 29 s (bands at 320 k-points) on 16 vCPUs, summing to 97 s.", "BoltzTraP2, band interpolation and Boltzmann transport, 3 runs (12 atoms, 9 bands): from 3 s (78 irreducible k-points) to 4 s (478 irreducible k-points) on 4 vCPUs (Intel Xeon), summing to 11 s.", "Together these used 27 vCPU-minutes."]}}